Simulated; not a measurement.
{"formula": "BaRh2As2", "space_group": "I4/mmm", "property": "a calculation that gave no result", "of": {"calculation": "a search for hops in a learned potential", "settings": {"ion": "As", "by": "vacancy"}}, "method": {"name": "a search for hops in a learned potential, for the crystal as relaxed in r²SCAN", "program": "UPET 0.3.1, and the DFT code"}, "structure": {"cell": {"a": 4.052, "c": 13.034}, "sites": [["Ba", "2a", 0, 0, 0], ["Rh", "4d", 0, 0.5, 0.25], ["As", "4e", 0, 0, 0.355]], "relaxed_in": "r²SCAN", "starting_structure": "a calculated one from the Materials Project"}, "ground_state": {"method": "r²SCAN", "program": "dft", "energy_above_hull_meV_per_atom": 0, "magnetic_order": "none"}, "notes_on_the_results": {"notes": ["No barrier is given for As by vacancies, since the lowest path that was found between As's own sites needs a hop of 4.05 Å, while Rh's lie 2.45 Å from them, so that a cycle of jumps through those, which isn't tried, may be lower. So DFT had no sound path to calculate. The search ran in the learned potential PET-MAD, in a supercell of 45 atoms that repeats every 10.8 Å, with the crystal's lattice held. The vacancy and its saddles were then relaxed again in a cell of 270 atoms (17.8 Å), whose energies are given. Energies are counted from the vacancy's lowest form. The lowest hops are one of 4.05 Å along a, with its saddle at 2.75 eV; one of 3.78 Å along c, at 2.96 eV; one of 3.96 Å, at 3.16 eV; one of 5.73 Å along ⟨110⟩, at 3.84 eV. Of 5 candidate hops, 4 were followed to a saddle. The search dropped 1 of the 5 beforehand, for lying over about 5 eV halfway or for sliding to another resting place. As the potential relaxes them, without DFT, the hops that it followed to a saddle cross the crystal in the ab plane at 2.75 eV, which fails a check and may be far off. That figure doesn't count as a value. Every barrier, place, length and energy here, but the perfect crystal's, comes from structures that the learned potential relaxed and DFT didn't. Within one search, any second potential only recalculates the energies, with no atom moved, and its figures aren't given here."]}, "run_times": {"this_calculation": ["The learned potential PET-MAD, relaxations and nudged elastic bands for a vacancy's hops, then single points of the smaller cell in PET-OMat (44 atoms, at least 4 paths, minima and saddles relaxed again with 269 atoms): 2.1 min on 16 vCPUs (AMD EPYC)."]}}